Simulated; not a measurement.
{"material": "amorphous Sn₅₄Ga₃₀In₁₆ oxide", "family": "amorphous oxide semiconductors", "design": {"base": "Sn", "second": "Ga", "second_percent": 30, "third": "In", "third_percent": 16, "fourth": null, "fourth_percent": 0}, "nominal_atomic_percent": {"Ga": 10.83, "In": 5.78, "O": 63.9, "Sn": 19.49}, "method": "One cell of this glass, which learned potentials quenched from the melt and DFT then relaxed. One cell's values scatter about the glass's. Springs kept the hot anions from pairing. So fast a quench leaves more disorder than a real glass has, and the composition may really crystallise or unmix. VASP then calculated the cells in r²SCAN+rVV10 at one k-point, without spin. A cell counts as relaxed if no force is over 0.15 eV/Å. A learned potential proposes how the ions follow a strain or a field, and directions in which it slides are pinned. That can leave one cell's modulus a fifth too high. The moduli are Voigt's averages, an upper bound. Neighbours are counted within 1.32 times the cation's usual distance to its three nearest anions, and their means are over the cations. The mean bond length averages each kind of bond's median. The formation energy is from the elements' crystals and molecules, whose runs had their own cutoff and k-meshes, with no correction. The electrons' responses are plain r²SCAN's. The spectrum is of independent electrons on a finer mesh, with the empty bands raised by HSE06's shift. Tauc's line is fitted where α is 30,000 to 200,000 per cm, and no gap is given where it ends well below the cells' lowest transitions. The index is at 633 nm, from ε∞ in a finite field, with that spectrum's dispersion.", "check_against_measurements": {"summary": "Against measurements on dense films and bulk glasses of oxides and oxynitrides, this method's mean error, and its root-mean-square error in a change, were: density 1% low and 5% (45 cases); Young's modulus 18% low and 21% (29 cases); index 1% high and 3% (34 cases); dielectric constant κ 3% low and 37% (76 cases); Tauc gap 13% low and 23% (31 cases, and 1 with no value). Over amorphous materials of all sorts, they were 1% high and 2% for 50 bond lengths, and 1% high and 13% for 53 coordination numbers. No formation energy or thermal conductivity was compared.", "properties": {"density": {"bar": "met", "least_change_taken_as_resolved": "12%"}, "Young's modulus": {"bar": "missed, with an error in a change of 21% (23% among films), against a bar of 11% and 64% for predicting no change", "least_change_taken_as_resolved": "26%"}, "refractive index": {"bar": "missed, with an error in a change of 4.1% among films, against a bar of 3.5% and 19% for predicting no change", "least_change_taken_as_resolved": "7%"}, "dielectric constant κ": {"bar": "missed, with an error in a change of 37% (45% among films), against a bar of 15% and 90% for predicting no change", "least_change_taken_as_resolved": "57%"}, "mean bond length": {"bar": "missed, with an error in a change of 2.7% among films, against a bar of 2% and 22% for predicting no change", "least_change_taken_as_resolved": "4%"}, "mean coordination number": {"bar": "missed, with an error in a change of 13% (15% among films), against a bar of 10% and 69% for predicting no change", "least_change_taken_as_resolved": "17%"}}}, "atoms_in_the_cell": {"Ga": 10, "In": 6, "O": 62, "Sn": 19}, "density_g_per_cm3": 6.467, "youngs_modulus_gpa": 137.456, "mean_coordination": 5.6, "mean_bond_length_angstrom": 2.047, "formation_energy_ev_per_atom": -1.816, "bulk_modulus_gpa": 107.494, "shear_modulus_gpa": 53.407, "failures": [], "structure_from_the_learned_potential": {"cubic_cell_side_angstrom": 10.615, "positions_angstrom": {"Ga": [[10.366, 6.994, 9.574], [5.983, 1.302, 7.252], [3.19, 0.768, 3.761], [10.141, 2.527, 10.062], [1.002, 6.331, 4.837], [3.247, 2.513, 6.436], [5.875, 2.676, 4.665], [7.943, 8.026, 0.414], [8.308, 3.72, 3.851], [4.259, 3.843, 8.827]], "In": [[3.297, 8.034, 5.073], [8.849, 2.327, 6.646], [8.713, 6.102, 6.404], [6.056, 3.493, 1.277], [3.714, 0.043, 8.957], [5.086, 9.895, 1.48]], "O": [[4.267, 6.691, 3.746], [3.556, 0.647, 1.948], [9.558, 2.435, 4.627], [9.67, 1.457, 2.047], [0.232, 9.904, 8.197], [0.028, 4.894, 5.722], [7.029, 2.443, 3.155], [1.686, 7.558, 3.535], [1.466, 8.051, 9.852], [9.533, 8.586, 10.223], [1.94, 4.822, 3.864], [7.054, 1.744, 0.705], [10.096, 7.441, 5.098], [3.878, 2.288, 9.78], [0.918, 5.806, 8.581], [6.159, 0.002, 3.099], [0.24, 6.389, 0.79], [4.0, 8.282, 8.853], [2.81, 5.967, 1.138], [5.243, 10.278, 7.517], [5.412, 10.512, 10.143], [10.505, 2.553, 8.176], [5.368, 5.723, 1.537], [1.023, 3.052, 0.314], [7.5, 9.79, 0.926], [0.792, 9.507, 1.591], [8.563, 7.215, 2.022], [8.544, 6.301, 10.216], [9.931, 4.434, 3.049], [9.789, 0.288, 6.198], [9.633, 7.416, 7.772], [2.044, 0.389, 10.198], [8.847, 4.422, 7.641], [5.953, 4.172, 9.806], [7.585, 9.447, 8.495], [2.17, 8.862, 6.762], [8.908, 3.86, 10.5], [1.59, 1.888, 2.94], [4.077, 9.824, 4.362], [1.4, 2.572, 5.852], [6.92, 6.426, 7.768], [7.529, 4.734, 2.282], [7.896, 6.066, 4.515], [3.94, 3.364, 1.7], [9.076, 9.927, 3.414], [4.979, 2.831, 7.253], [3.701, 8.386, 1.126], [6.583, 8.155, 3.492], [3.846, 5.755, 9.072], [1.541, 10.512, 4.521], [2.773, 3.899, 7.599], [2.752, 0.935, 7.312], [2.377, 6.404, 6.175], [5.272, 8.08, 6.109], [6.222, 7.703, 10.181], [7.365, 3.526, 5.515], [7.504, 1.661, 8.228], [6.535, 0.955, 5.522], [7.845, 8.841, 5.726], [9.486, 0.772, 10.08], [5.272, 4.345, 3.86], [4.031, 2.103, 4.766]], "Sn": [[1.189, 0.041, 6.549], [3.591, 5.035, 2.773], [7.4, 0.41, 9.857], [0.83, 4.141, 7.43], [5.911, 8.242, 8.051], [9.275, 5.314, 1.356], [6.014, 9.639, 4.951], [2.413, 7.193, 8.079], [2.655, 2.059, 0.753], [6.205, 6.143, 3.424], [8.617, 8.017, 3.894], [7.6, 4.951, 9.076], [0.365, 9.945, 10.193], [0.668, 3.309, 4.118], [7.844, 0.74, 2.342], [4.45, 6.81, 0.071], [1.727, 7.635, 1.512], [9.148, 9.265, 7.241], [0.233, 0.225, 3.036]]}}, "structure_relaxed_by_dft": {"cubic_cell_side_angstrom": 10.596, "positions_angstrom": {"Ga": [[10.341, 6.979, 9.558], [5.966, 1.307, 7.251], [3.182, 0.77, 3.745], [10.113, 2.504, 10.066], [0.999, 6.308, 4.829], [3.236, 2.515, 6.418], [5.868, 2.684, 4.671], [7.926, 8.013, 0.415], [8.295, 3.739, 3.848], [4.242, 3.848, 8.8]], "In": [[3.283, 8.03, 5.067], [8.828, 2.295, 6.621], [8.687, 6.078, 6.392], [6.048, 3.489, 1.275], [3.703, 0.019, 8.943], [5.093, 9.861, 1.493]], "O": [[4.242, 6.696, 3.729], [3.564, 0.64, 1.931], [9.53, 2.41, 4.6], [9.659, 1.462, 2.023], [0.231, 9.916, 8.18], [0.032, 4.855, 5.717], [7.018, 2.449, 3.157], [1.671, 7.535, 3.52], [1.472, 8.045, 9.833], [9.512, 8.578, 10.196], [1.954, 4.79, 3.891], [7.043, 1.747, 0.704], [10.074, 7.417, 5.085], [3.869, 2.289, 9.755], [0.914, 5.795, 8.579], [6.151, 0.019, 3.113], [0.245, 6.375, 0.791], [3.992, 8.271, 8.828], [2.806, 5.941, 1.132], [5.244, 10.244, 7.483], [5.399, 10.49, 10.126], [10.487, 2.503, 8.167], [5.374, 5.728, 1.527], [1.028, 3.062, 0.307], [7.482, 9.775, 0.938], [0.796, 9.491, 1.591], [8.566, 7.208, 2.023], [8.522, 6.286, 10.198], [9.939, 4.457, 3.056], [9.76, 0.277, 6.157], [9.629, 7.396, 7.748], [2.037, 0.4, 10.183], [8.87, 4.411, 7.646], [5.937, 4.168, 9.787], [7.576, 9.429, 8.475], [2.151, 8.863, 6.747], [8.886, 3.846, 10.491], [1.592, 1.893, 2.919], [4.072, 9.812, 4.352], [1.377, 2.485, 5.837], [6.911, 6.394, 7.749], [7.521, 4.738, 2.275], [7.868, 6.059, 4.509], [3.937, 3.357, 1.702], [9.063, 9.911, 3.407], [4.979, 2.855, 7.226], [3.695, 8.365, 1.126], [6.561, 8.152, 3.47], [3.835, 5.749, 9.041], [1.537, 10.479, 4.505], [2.74, 3.897, 7.575], [2.779, 0.924, 7.301], [2.376, 6.39, 6.168], [5.264, 8.049, 6.088], [6.209, 7.685, 10.157], [7.365, 3.551, 5.528], [7.494, 1.673, 8.225], [6.542, 0.972, 5.522], [7.828, 8.827, 5.714], [9.457, 0.752, 10.069], [5.261, 4.35, 3.87], [4.023, 2.11, 4.747]], "Sn": [[1.183, 0.089, 6.533], [3.581, 5.02, 2.778], [7.379, 0.407, 9.843], [0.791, 4.126, 7.454], [5.909, 8.218, 8.029], [9.265, 5.305, 1.358], [6.001, 9.635, 4.956], [2.398, 7.194, 8.056], [2.657, 2.058, 0.752], [6.176, 6.147, 3.42], [8.593, 8.008, 3.888], [7.591, 4.925, 9.061], [0.367, 9.927, 10.177], [0.664, 3.29, 4.117], [7.833, 0.752, 2.345], [4.441, 6.791, 0.067], [1.732, 7.619, 1.504], [9.142, 9.247, 7.228], [0.231, 0.228, 3.026]]}}, "run_times": ["melt and quench on the learned potential PET-MAD-S 1.6 (with VASP's single points, to correct its pressure), 6 runs (97 to 102 atoms): 2,648 to 5,238 s each on 16 vCPUs (AMD EPYC, Intel Xeon).", "r²SCAN+rVV10 relaxation in VASP, 6 runs (97 to 102 atoms): 735 to 2,437 s each on 16 vCPUs (AMD EPYC).", "r²SCAN response to a field in VASP, 4 runs (97 atoms): 2,318 to 3,904 s each on 16 vCPUs (AMD EPYC, Intel Xeon).", "r²SCAN+rVV10 force constants in VASP, 4 runs (97 atoms): 1,205 to 1,591 s each on 16 vCPUs (AMD EPYC, Intel Xeon).", "r²SCAN+rVV10 elastic constants in VASP, 6 runs (97 to 102 atoms): 2,252 to 3,176 s each on 16 vCPUs (AMD EPYC, Intel Xeon).", "HSE06 levels in VASP, 4 runs (97 atoms): 334 to 446 s each on 16 vCPUs (AMD EPYC).", "r²SCAN optical spectrum in VASP, 4 runs (97 atoms): 1,865 to 1,995 s each on 16 vCPUs (AMD EPYC, Intel Xeon)."]}